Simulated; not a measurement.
{"formula": "YCdIO6", "space_group": "P-31c", "property": "Bader charges", "method": {"name": "r²SCAN, with Bader's analysis of the density", "program": "our DFT code", "known_error": "In our tests on over 100 crystals, our DFT code's and VASP's mean charges of an element differed by 0.01 e in the median, and by about 0.3 e at most, in perchlorates, where our DFT code's match a calculation with all the electrons."}, "notes": ["A Bader charge is not an oxidation state: in a salt it's usually smaller, and in an alloy it also counts how the atoms share the space.", "Our own script averages the atoms' charges, and gives any maximum of the density on a bond between two like atoms of a non-metal or metalloid to those atoms.", "The values leave out spin–orbit coupling.", "The remaining notes are on the crystal's structure and ground state.", "The gap of an oxide of Zn, Cd, In or tetravalent Sn in r²SCAN is often half the real one."], "structure": {"cell": {"a": 5.559, "c": 9.057}, "sites": [["Y", "2c", "1/3", "2/3", 0.25], ["Cd", "2b", 0, 0, 0], ["I", "2d", "2/3", "1/3", 0.25], ["O", "12i", 0.0508, 0.3866, 0.6337]], "relaxed_in": "r²SCAN", "starting_structure": "a calculated one from the Alexandria database"}, "values": {"mean_charges_e": {"Y": 2.29, "Cd": 1.44, "I": 3.64, "O": -1.23}, "mean_basin_volumes_Å3": {"Y": 12.8, "Cd": 15.3, "I": 8.4, "O": 14.1}}, "ground_state": {"method": "r²SCAN", "program": "our DFT code", "energy_above_hull_meV_per_atom": 55, "magnetic_order": "none"}, "run_times": {"this_property": ["Our DFT code, r²SCAN single point with Bader charges (18 atoms, 196 k-points): 44 s on 4 vCPUs (Intel Xeon)."]}}